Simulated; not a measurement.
{"formula": "TiCrB4", "space_group": "Immm", "property": "electric field gradients and quadrupole couplings", "method": {"name": "r²SCAN", "program": "dft", "known_error": "In our tests on 74 crystals, none a known magnet or with a U, 83 quadrupole couplings lay typically 10% from the measured ones, but small ones can be far off, and in four salts with nearly degenerate d orbitals Fe's Mössbauer splittings were mostly 1.6 to 3 times too large."}, "notes": ["The gradients are for atoms at rest. Vzz is the tensor's principal value of largest size. A coupling is the size of eQVzz/h, for the isotope's tabulated quadrupole moment Q (Stone, IAEA, INDC(NDS)-0833, 2021).", "The gradients are those of the magnetic state, whose order, uneven filling of the orbitals or slight distortion can give a site a gradient or an asymmetry that the structure's symmetry forbids. Where it makes a site's atoms differ, the largest is given. An NQR line leaves out the hyperfine field of that order, which would split it.", "The remaining notes are on the crystal's structure and ground state.", "r²SCAN puts the magnetic metals Cr, Fe and Co too low in energy beside many of their compounds, so one that has been made can seem unstable, most of all where that element is among its competing phases.", "r²SCAN can give a metal moments that are too large, or that the real one lacks, and can choose the wrong order."], "caution": "Some of these results are doubtful; see the notes after them.", "structure": {"cell": {"a": 3.019, "b": 5.169, "c": 6.281}, "sites": [["Ti", "2a", 0, 0, 0], ["Cr", "2c", 0.5, 0.5, 0], ["B", "8l", 0, 0.333, 0.2497]], "relaxed_in": "r²SCAN", "starting_structure": "a calculated one from the Open Quantum Materials Database"}, "values": {"sites": {"Ti": {"Vzz_1e21_V_per_m2": 0.96, "asymmetry": 0.29, "isotope": "49Ti", "quadrupole_coupling_size_MHz": 5.74, "highest_NQR_line_MHz": 1.22}, "Cr": {"Vzz_1e21_V_per_m2": -2.28, "asymmetry": 0.08, "isotope": "53Cr", "quadrupole_coupling_size_MHz": 8.27, "highest_NQR_line_MHz": 4.14}, "B": {"Vzz_1e21_V_per_m2": 0.55, "asymmetry": 0.34, "Vzz_axis": "at 68° to its shortest bond (to B)", "isotope": "11B", "quadrupole_coupling_size_MHz": 0.544, "highest_NQR_line_MHz": 0.278}}}, "ground_state": {"method": "r²SCAN", "program": "dft", "energy_above_hull_meV_per_atom": 23, "magnetic_order": "ferromagnetic"}, "notes_on_the_results": {"notes": ["By Löwdin's projections, B's p orbital along the axis of Vzz holds 0.89 electrons, and the two across it 0.88 each on average. These counts move charge from anions to cations, so they compare only between sites with like neighbours, and to about 0.03 electron. In our tests an imbalance of under 0.2 electron followed the gradient poorly.", "At Ti and Cr, a coarser mesh of k-points may change the gradient by up to a quarter, or by 0.04 × 10²¹ V/m² where it is small.", "The remaining notes are on the crystal's structure and ground state.", "Another structure of this formula, one from the Materials Project in space group P6/mmm, lies 9 meV per atom below the crystal."]}, "run_times": {"this_property": ["r²SCAN single point with electric field gradients, 2 runs (6 atoms, spin-polarised): 25 s (3,600 k-points) and 60 s (9,720 k-points) on 16 vCPUs (AMD EPYC).", "r²SCAN single point (6 atoms, 1,728 k-points, spin-polarised): 49 s on 4 vCPUs (AMD EPYC).", "Together these used 26 vCPU-minutes."]}}